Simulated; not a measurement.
{"series": "β-Hydride elimination from X in Mo(O)X4, in the gas", "what_changes": "the ligand X", "about": "These values are gathered from the members' own records, and the series may have further members that aren't given here. A pair of members is compared in the methods that have both. The methods disagree on it if two put it in opposite orders, each by more than any stated margin, and it's otherwise too close to tell if one is within that margin. Signs are counted likewise. A percentage is null where the mean size is within the margin. Agreement between methods doesn't show that they're right.", "quantities": [{"quantity": "the reaction's enthalpy at 298 K, in kJ/mol", "methods_and_checks": ["Single points, in Gaussian bases, on PBE0-D3(BJ) structures, with shared vibrational and spin–orbit terms. CCSD(T) is in a triple-zeta basis, with MP2's correction to quadruple zeta. A member may never have been made. The check that follows covers only the members that are marked as within it. On 16 measured enthalpies of reductive elimination (of H2, CH4, SiH4 or a halogen, mostly from groups 13 and 14), ωB97M-V is off by a mean of 11 kJ/mol (3.7%), and passes the marks that were set beforehand."], "members": [{"member": "Mo(O)Et4 (X = Et)", "ωB97M-V": 64.5, "PBE0-D3(BJ)": 86.0, "r²SCAN-D4": 86.6, "ωB97M(2)": 74.1, "CCSD(T)": 72.2}, {"member": "MoO(NMe2)4 (X = NMe2, dimethylamido)", "ωB97M-V": 89.5, "PBE0-D3(BJ)": 111.9, "r²SCAN-D4": 121.6, "ωB97M(2)": 116.1, "CCSD(T)": 110.1}, {"member": "MoO(OiPr)4 (X = OiPr, isopropoxo)", "ωB97M-V": 124.3, "PBE0-D3(BJ)": 129.9, "r²SCAN-D4": 138.2, "ωB97M(2)": 134.3}], "agreement": {"margin": 4.0, "all methods": {"on_each_member's_sign": {"agree": 3, "disagree": 0}, "on_each_pair's_order": {"agree": 3, "disagree": 0}}, "PBE0-D3(BJ) against ωB97M-V": {"on_each_member's_sign": {"agree": 3, "disagree": 0}, "on_each_pair's_order": {"agree": 3, "disagree": 0}, "mean_difference": 16.5, "mean_absolute_difference_as_percent_of_the_mean_size": 17.8, "mean_absolute_difference_in_changes_between_members_as_percent_of_their_mean_size": 28.1}, "r²SCAN-D4 against ωB97M-V": {"on_each_member's_sign": {"agree": 3, "disagree": 0}, "on_each_pair's_order": {"agree": 3, "disagree": 0}, "mean_difference": 22.7, "mean_absolute_difference_as_percent_of_the_mean_size": 24.5, "mean_absolute_difference_in_changes_between_members_as_percent_of_their_mean_size": 30.4}, "ωB97M(2) against ωB97M-V": {"on_each_member's_sign": {"agree": 3, "disagree": 0}, "on_each_pair's_order": {"agree": 3, "disagree": 0}, "mean_difference": 15.4, "mean_absolute_difference_as_percent_of_the_mean_size": 16.6, "mean_absolute_difference_in_changes_between_members_as_percent_of_their_mean_size": 28.4}, "CCSD(T) against ωB97M-V": {"on_each_member's_sign": {"agree": 2, "disagree": 0}, "on_each_pair's_order": {"agree": 1, "disagree": 0}, "mean_difference": 14.1, "mean_absolute_difference_as_percent_of_the_mean_size": 18.4, "mean_absolute_difference_in_changes_between_members_as_percent_of_their_mean_size": 51.6}}}, {"quantity": "the saddle point's enthalpy over the separate reactants at 298 K, in kJ/mol", "methods_and_checks": ["Single points, in Gaussian bases, on PBE0-D3(BJ) structures, with shared vibrational and spin–orbit terms. CCSD(T) is in a triple-zeta basis, with MP2's correction to quadruple zeta. A member may never have been made. The check that follows covers only the members that are marked as within it. A check on 9 measured activation energies (of β-hydride elimination from alkyls of B, Al and Ga, and of the decay of SiH4, Si2H6 and GeH4) missed its marks, as only 5 gave a saddle in PBE0. With ωB97M-V added for such saddles, 9 of the same cases give one, and ωB97M-V is off by a mean of 10 kJ/mol (6.3%), and most on Si2H6, whose saddle lies under its products. Its changes between like molecules are 83% off, and too few are clear for a verdict."], "members": [{"member": "Mo(O)Et4 (X = Et)", "note": "PBE0-D3(BJ) gave no saddle here that could be followed down to both sides, so for this barrier the structures and vibrations of the saddle and the reactants are ωB97M-V's.", "ωB97M-V": 94.1, "PBE0-D3(BJ)": 100.4, "r²SCAN-D4": 91.3, "ωB97M(2)": 92.0, "CCSD(T)": 89.4}, {"member": "MoO(NMe2)4 (X = NMe2, dimethylamido)", "ωB97M-V": 168.1, "PBE0-D3(BJ)": 181.7, "r²SCAN-D4": 168.5, "ωB97M(2)": 170.1, "CCSD(T)": 167.8}, {"member": "MoO(OiPr)4 (X = OiPr, isopropoxo)", "note": "PBE0-D3(BJ) gave no saddle here that could be followed down to both sides, so for this barrier the structures and vibrations of the saddle and the reactants are ωB97M-V's.", "ωB97M-V": 160.7, "PBE0-D3(BJ)": 168.4, "r²SCAN-D4": 156.0, "ωB97M(2)": 159.3}], "agreement": {"margin": 4.0, "all methods": {"on_each_member's_sign": {"agree": 3, "disagree": 0}, "on_each_pair's_order": {"agree": 3, "disagree": 0}}, "PBE0-D3(BJ) against ωB97M-V": {"on_each_member's_sign": {"agree": 3, "disagree": 0}, "on_each_pair's_order": {"agree": 3, "disagree": 0}, "mean_difference": 9.2, "mean_absolute_difference_as_percent_of_the_mean_size": 6.5, "mean_absolute_difference_in_changes_between_members_as_percent_of_their_mean_size": 9.9}, "r²SCAN-D4 against ωB97M-V": {"on_each_member's_sign": {"agree": 3, "disagree": 0}, "on_each_pair's_order": {"agree": 3, "disagree": 0}, "mean_difference": -2.37, "mean_absolute_difference_as_percent_of_the_mean_size": 1.9, "mean_absolute_difference_in_changes_between_members_as_percent_of_their_mean_size": 6.9}, "ωB97M(2) against ωB97M-V": {"on_each_member's_sign": {"agree": 3, "disagree": 0}, "on_each_pair's_order": {"agree": 3, "disagree": 0}, "mean_difference": -0.5, "mean_absolute_difference_as_percent_of_the_mean_size": 1.3, "mean_absolute_difference_in_changes_between_members_as_percent_of_their_mean_size": 5.5}, "CCSD(T) against ωB97M-V": {"on_each_member's_sign": {"agree": 2, "disagree": 0}, "on_each_pair's_order": {"agree": 1, "disagree": 0}, "mean_difference": -2.5, "mean_absolute_difference_as_percent_of_the_mean_size": 1.9, "mean_absolute_difference_in_changes_between_members_as_percent_of_their_mean_size": 5.9}}}]}